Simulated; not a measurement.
{"property": "core-level binding energies and their shifts (XPS)", "surface": "α-cristobalite SiO₂(101) with 4.9 single silanols per nm²", "species": "What this step leaves on the surface.", "step": "Oxidant's insertion, on α-cristobalite SiO₂(101) with 4.9 single silanols per nm²: first Mg(EtCp)₂ binds at O–H and loses EtCp as EtCpH; and in this step O₃ adds across a C–C bond of the grafted group's EtCp", "equation": "O–Mg(EtCp)* + O₃ → O–Mg(EtCpO₃)*", "notation": "A star marks what is bound to the surface. The atoms before a grafted atom count the surface's hydrogens that its ligands have taken, and it may be bonded to more. EtCp is ethylcyclopentadienyl.", "molecules": ["Mg(EtCp)₂, bis(ethylcyclopentadienyl)magnesium", "O₃, ozone"], "structure_from": "r²SCAN+rVV10 in our DFT code relaxed it, after a search with a learned potential. In that functional the step's energy is -1.31 eV, where a negative one is downhill. That doesn't show that the step occurs, and the product may have lower forms.", "series": ["Core levels after a step on α-cristobalite SiO₂(101) with 4.9 single silanols per nm²: first MgL₂ binds at O–H and loses L as HL; and in this step O₃ adds across a C–C bond of the grafted group's L, changing the ligand L"], "slab": "The slab was cut from the bulk crystal, with two sheets of tetrahedra. Its lowest layers are held at the bulk's places, and their cut bonds are capped with H. Its top was annealed with the learned potential PET-MAD-S 1.6, and r²SCAN+rVV10 then chose among several forms. Here its cell has 67 O, 32 Si, 24 H, Mg and 7 C in all, on 1.63 nm², which makes 0.61 of the added species per nm².", "definition": "A binding energy is the energy that takes one electron out of that atom's core shell, with the other electrons relaxed and the nuclei held, as in the main line of an X-ray photoelectron spectrum (XPS). It counts from the clean face's vacuum level, with the substrate's own lines held where they are on the clean face, as spectra are aligned in practice. A measured spectrum counts from the sample's Fermi level, and so lies several eV lower, so it's the distances between the lines here, the substrate's included, that compare with one. A shift is this line less the other, so that a positive one is a higher binding energy. Its initial-state part is the change in the depth of the shell's Kohn–Sham level without a hole, and its final-state part is the rest, which is negative where the hole is better screened. Satellites, multiplets and vibrations are left out.", "method": "Plane-wave PAW DFT in VASP 6.6.1, in r²SCAN, HSE06 and PBEsol, all on that one structure, with a cutoff of 450 eV, real-space projectors, Gaussian smearing of 0.05 eV, the Γ point, and the Coulomb kernel cut off across the vacuum. The PAW files are O, Si_GW, H, Mg_GW and C. Each energy is the difference of two self-consistent total energies, with and without the hole (ΔSCF). The hole is spherical and has no spin, and the rest of the core is frozen. The runs have no spin. The electron leaves the slab. Our own classical correction turns the thin slab, with a hole in every cell, into a thick solid with one hole. It treats the hole as a charge in a layered dielectric (after Komsa and Pasquarello, Phys. Rev. Lett. 110, 095505, 2013), whose permittivity is the slab's own answer to a field in r²SCAN. With a hole the bands' fillings are held, with few or no empty bands, so VASP's warnings of too few bands and of their order are expected. The energy is minimised until a step gains under 3 meV, or for at most 16 steps (twice, if those still gain over 30), in PBEsol from the ground state's orbitals, and then in each other functional from the last one's. That aims at the state which grows out of the ground state, though where the hole pulls an empty level down, electrons can drift into it. Charges are Bader's, from critic2, and count the hole's own. They're only a rough guide to a shift, since a hole makes its atom's basin swell, and the border between two atoms of one element moves easily. So a species' gain of Bader electrons overstates what the hole draws from the slab, most of all where its atom is bonded to the surface. A bond here is a distance within about 0.4 Å of the sum of two covalent radii.", "scale": "The calculation gives only differences, so each functional is made to match one measured line of each element, which no shift depends on: Mg 2p3/2 at 49.5 eV from the Fermi level in magnesium (as given by the X-Ray Data Booklet), with HSE06 made to match r²SCAN on MgCp2 gas instead; O 1s at 539.9 eV in H2O gas (as given by Ozaki et al., 2016); C 1s at 290.84 eV in CH4 gas (as given by Wang and Chong, 2025); Si 2p3/2 at 107.1 eV in SiH4 gas (our estimate from the 107.3 eV that Ozaki et al., 2016 give for Si 2p, which we take for the doublet's centre). ", "known_errors": "Our lab check was on OH, water and small molecules on oxides, half of them on TiO₂. r²SCAN missed 14 measured shifts between two lines of one element in one sample by 0.30 eV on average, or 11% of their mean size (HSE06 by 0.31 eV and PBEsol by 0.29 eV), and by 1.1 at most, and had the right sign in 14 of the 14 of 0.2 eV or more. It missed 4 distances between lines of unlike elements by 0.34 eV on average, or 0.16% (HSE06 by 0.26 eV and PBEsol by 0.53 eV), and by 0.5 at most. That met our own marks. It had no case like this one, with such a species on this sort of substrate, so these values' errors may be larger. The scale of Mg is set in a metallic crystal, and carries over to other materials less well. On such scales r²SCAN's binding energies of gases were off from measurements by -0.1 to +0.1 eV for Sn, -1.2 to -0.3 eV for Ti, -1.1 to -0.3 eV for Cr, +0.3 to +0.4 eV for Fe and +0.2 to +0.9 eV for Co (at most 0.3%), and no other element was tested. A distance between such a line and another element's has that error too, and shifts between like compounds should be surer. On the molecules by which we chose the PAW files, r²SCAN's shifts differed on average from those of all-electron PySCF, whose whole core relaxes, by 0.29 eV for Mg (12%; 4 molecules; 0.07 eV in the final-state part alone), 0.03 eV for O (2%; 8 molecules; 0.05 eV in the final-state part alone), 0.05 eV for C (1%; 10 molecules; 0.03 eV in the final-state part alone) and 0.18 eV for Si (7%; 6 molecules; 0.11 eV in the final-state part alone). In tests on a few insulators and semiconductors, a line moved by 0.03 eV on average and 0.16 at most with the holes twice as far apart, at the same coverage (21 holes, in PBEsol); by 0.03 eV on average and 0.10 at most with a thicker slab (9 holes, in PBEsol); by 0.01 eV on average and 0.08 at most with a finer k-mesh (15 holes, in PBEsol); by 0.03 eV on average and 0.13 at most with a cutoff of 600 eV and exact projectors (9 holes, in r²SCAN). Between our thin slabs of one compound, the distance of the substrate's own lines from each other varies by up to about 0.4 eV (0.7 in SrTiO₃). No shift of a surface species from a free molecule was checked against measurements, and such a one also has the error of the face's vacuum level. The lines are for this coverage, and include the field of the species in the other cells. In three PBEsol tests outside metals, a quarter of the coverage moved a line by 0.14 to 0.37 eV, or 14 to 27% of the species' change to the vacuum level. A line also depends on its structure: bonds 0.02 Å shorter moved one molecule's Hf 4f by 0.22 eV.", "not_calculated": "The lines of 1 further sort of atom in or beside the species.", "substrate": {"about": "Its own lines are of a hole on one atom near the clean slab's middle, which is only 4 Å under its outermost atoms, moved by their initial-state shifts to the mean of that element's atoms there.", "binding_energy_eV": {"Si 2p3/2": {"r²SCAN": 108.64, "HSE06": 108.69, "PBEsol": 108.4}, "O 1s": {"r²SCAN": 537.97, "HSE06": 537.95, "PBEsol": 537.94}}, "electronic_permittivity_in_the_slab's_middle_in_r²SCAN": 2.2, "change_of_the_vacuum_level_from_the_clean_face's_in_r²SCAN_eV": 0.66}, "lines": [{"line": "Mg 2p3/2", "atom": "Mg1", "which_is": "Mg in C7H9MgO3, bonded to C, and to 3 O of the surface", "atoms_like_it_with_itself": 1, "bond_lengths_ang": {"C": [2.2], "surface O": [1.92, 2.11, 2.19]}, "height_over_the_clean_face's_outermost_heavy_atom_ang": 0.4, "binding_energy_eV": {"r²SCAN": 56.09, "HSE06": 56.2, "PBEsol": 55.92}, "shifts": [{"from": "free Mg(EtCp)2's Mg bonded to 10 C", "eV": {"r²SCAN": -0.26, "HSE06": -0.16, "PBEsol": -0.27}, "initial-state_part_in_r²SCAN_eV": 0.09, "final-state_part_in_r²SCAN_eV": -0.35}], "in_r²SCAN": {"bader_charge_without_and_with_the_hole_e": [1.67, 2.15], "species'_gain_of_bader_electrons_with_the_hole": 0.21, "correction_for_the_hole's_images_already_included_eV": 2.16}}, {"line": "O 1s", "atom": "O2", "which_is": "O in C7H9MgO3, bonded to C and O", "atoms_like_it_with_itself": 2, "bond_lengths_ang": {"C": [1.44], "O": [1.45]}, "height_over_the_clean_face's_outermost_heavy_atom_ang": 3.3, "doubt": "Its energy was slow to settle, probably as electrons drifted into a level that the hole pulls down. So every functional's value may include some or all of that transfer, and a measured line may be split, or lie higher. ", "binding_energy_eV": {"r²SCAN": 538.02, "HSE06": 538.19, "PBEsol": 538.07}, "shifts": [{"from": "the substrate's own line", "eV": {"r²SCAN": 0.04, "HSE06": 0.24, "PBEsol": 0.13}, "initial-state_part_in_r²SCAN_eV": 0.52, "final-state_part_in_r²SCAN_eV": -0.48}, {"from": "free O3's O bonded to O", "eV": {"r²SCAN": -3.73, "HSE06": -3.56, "PBEsol": -3.7}, "initial-state_part_in_r²SCAN_eV": -2.06, "final-state_part_in_r²SCAN_eV": -1.67}], "in_r²SCAN": {"bader_charge_without_and_with_the_hole_e": [-0.55, -0.31], "species'_gain_of_bader_electrons_with_the_hole": 0.07, "range_of_the_like_atoms'_initial-state_shifts_from_this_one_eV": [0.0, 0.06], "correction_for_the_hole's_images_already_included_eV": 2.35}}, {"line": "C 1s", "atom": "C3", "which_is": "C in C7H9MgO3, bonded to H, O and 2 C", "atoms_like_it_with_itself": 1, "bond_lengths_ang": {"H": [1.1], "O": [1.44], "C": [1.5, 1.58]}, "height_over_the_clean_face's_outermost_heavy_atom_ang": 2.2, "binding_energy_eV": {"r²SCAN": 291.21, "HSE06": 291.35, "PBEsol": 291.25}, "shifts": [{"from": "free Mg(EtCp)2's C bonded to H, 2 C and Mg (the mean of 4 such atoms, at 289.63 eV in r²SCAN)", "eV": {"r²SCAN": 1.58, "HSE06": 1.68, "PBEsol": 1.51}, "initial-state_part_in_r²SCAN_eV": 1.76, "final-state_part_in_r²SCAN_eV": -0.18}], "in_r²SCAN": {"bader_charge_without_and_with_the_hole_e": [0.43, -0.57], "species'_gain_of_bader_electrons_with_the_hole": 0.07, "correction_for_the_hole's_images_already_included_eV": 2.31}}, {"line": "O 1s", "atom": "O4", "which_is": "O in C7H9MgO3, bonded to 2 O", "atoms_like_it_with_itself": 1, "bond_lengths_ang": {"O": [1.44, 1.45]}, "height_over_the_clean_face's_outermost_heavy_atom_ang": 4.0, "doubt": "Its energy was slow to settle, probably as electrons drifted into a level that the hole pulls down. So every functional's value may include some or all of that transfer, and a measured line may be split, or lie higher. ", "binding_energy_eV": {"r²SCAN": 538.9, "HSE06": 539.17, "PBEsol": 538.94}, "shifts": [{"from": "the substrate's own line", "eV": {"r²SCAN": 0.93, "HSE06": 1.22, "PBEsol": 1.0}, "initial-state_part_in_r²SCAN_eV": 1.69, "final-state_part_in_r²SCAN_eV": -0.76}, {"from": "free O3's O bonded to 2 O", "eV": {"r²SCAN": -8.39, "HSE06": -8.35, "PBEsol": -8.31}, "initial-state_part_in_r²SCAN_eV": -5.9, "final-state_part_in_r²SCAN_eV": -2.49}], "in_r²SCAN": {"bader_charge_without_and_with_the_hole_e": [-0.07, 0.01], "species'_gain_of_bader_electrons_with_the_hole": 0.08, "correction_for_the_hole's_images_already_included_eV": 2.35}}, {"line": "C 1s", "atom": "C5", "which_is": "C in C7H9MgO3, bonded to H, 2 C and Mg", "atoms_like_it_with_itself": 1, "bond_lengths_ang": {"H": [1.09], "C": [1.44, 1.53], "Mg": [2.2]}, "height_over_the_clean_face's_outermost_heavy_atom_ang": 2.4, "binding_energy_eV": {"r²SCAN": 288.69, "HSE06": 288.72, "PBEsol": 288.87}, "shifts": [{"from": "free Mg(EtCp)2's C bonded to H, 2 C and Mg (the mean of 4 such atoms, at 289.63 eV in r²SCAN)", "eV": {"r²SCAN": -0.94, "HSE06": -0.95, "PBEsol": -0.87}, "initial-state_part_in_r²SCAN_eV": -0.36, "final-state_part_in_r²SCAN_eV": -0.58}], "in_r²SCAN": {"bader_charge_without_and_with_the_hole_e": [-0.37, -1.24], "species'_gain_of_bader_electrons_with_the_hole": 0.1, "correction_for_the_hole's_images_already_included_eV": 2.3}}, {"line": "C 1s", "atom": "C6", "which_is": "C in C7H9MgO3, bonded to O and 3 C", "atoms_like_it_with_itself": 1, "bond_lengths_ang": {"O": [1.44], "C": [1.52, 1.53, 1.58]}, "height_over_the_clean_face's_outermost_heavy_atom_ang": 2.5, "binding_energy_eV": {"r²SCAN": 291.24, "HSE06": 291.4, "PBEsol": 291.34}, "shifts": [{"from": "free Mg(EtCp)2's C bonded to 3 C and Mg", "eV": {"r²SCAN": 1.44, "HSE06": 1.53, "PBEsol": 1.39}, "initial-state_part_in_r²SCAN_eV": 1.69, "final-state_part_in_r²SCAN_eV": -0.25}], "in_r²SCAN": {"bader_charge_without_and_with_the_hole_e": [0.47, -0.53], "species'_gain_of_bader_electrons_with_the_hole": 0.07, "correction_for_the_hole's_images_already_included_eV": 2.31}}, {"line": "C 1s", "atom": "C7", "which_is": "C in C7H9MgO3, bonded to 2 H and 2 C", "atoms_like_it_with_itself": 1, "bond_lengths_ang": {"H": [1.09, 1.1], "C": [1.52, 1.52]}, "height_over_the_clean_face's_outermost_heavy_atom_ang": 1.8, "binding_energy_eV": {"r²SCAN": 289.75, "HSE06": 289.8, "PBEsol": 289.77}, "shifts": [{"from": "free Mg(EtCp)2's C bonded to 2 H and 2 C", "eV": {"r²SCAN": -0.78, "HSE06": -0.76, "PBEsol": -0.8}, "initial-state_part_in_r²SCAN_eV": -0.14, "final-state_part_in_r²SCAN_eV": -0.64}], "in_r²SCAN": {"bader_charge_without_and_with_the_hole_e": [-0.01, -1.12], "species'_gain_of_bader_electrons_with_the_hole": 0.06, "correction_for_the_hole's_images_already_included_eV": 2.27}}, {"line": "C 1s", "atom": "C8", "which_is": "C in C7H9MgO3, bonded to H and 2 C", "atoms_like_it_with_itself": 1, "bond_lengths_ang": {"H": [1.08], "C": [1.37, 1.5]}, "height_over_the_clean_face's_outermost_heavy_atom_ang": 2.1, "binding_energy_eV": {"r²SCAN": 288.97, "HSE06": 289.01, "PBEsol": 289.1}, "shifts": [{"from": "free Mg(EtCp)2's C bonded to H, 2 C and Mg (the mean of 4 such atoms, at 289.73 eV in r²SCAN)", "eV": {"r²SCAN": -0.76, "HSE06": -0.75, "PBEsol": -0.74}, "initial-state_part_in_r²SCAN_eV": -0.09, "final-state_part_in_r²SCAN_eV": -0.67}], "in_r²SCAN": {"bader_charge_without_and_with_the_hole_e": [-0.05, -1.24], "species'_gain_of_bader_electrons_with_the_hole": 0.12, "correction_for_the_hole's_images_already_included_eV": 2.29}}, {"line": "C 1s", "atom": "C9", "which_is": "C in C7H9MgO3, bonded to H and 2 C", "atoms_like_it_with_itself": 1, "bond_lengths_ang": {"H": [1.09], "C": [1.37, 1.44]}, "height_over_the_clean_face's_outermost_heavy_atom_ang": 2.4, "binding_energy_eV": {"r²SCAN": 290.04, "HSE06": 290.18, "PBEsol": 290.07}, "shifts": [{"from": "free Mg(EtCp)2's C bonded to H, 2 C and Mg (the mean of 4 such atoms, at 289.73 eV in r²SCAN)", "eV": {"r²SCAN": 0.31, "HSE06": 0.41, "PBEsol": 0.24}, "initial-state_part_in_r²SCAN_eV": 0.8, "final-state_part_in_r²SCAN_eV": -0.49}], "in_r²SCAN": {"bader_charge_without_and_with_the_hole_e": [-0.18, -1.19], "species'_gain_of_bader_electrons_with_the_hole": 0.11, "correction_for_the_hole's_images_already_included_eV": 2.29}}, {"line": "O 1s", "atom": "O10", "which_is": "surface O bonded to H and Si, and to Mg of the species", "atoms_like_it_with_itself": 1, "bond_lengths_ang": {"H": [1.02], "Si": [1.65], "species Mg": [2.19]}, "height_over_the_clean_face's_outermost_heavy_atom_ang": -0.5, "binding_energy_eV": {"r²SCAN": 538.23, "HSE06": 538.2, "PBEsol": 538.16}, "shifts": [{"from": "the substrate's own line", "eV": {"r²SCAN": 0.26, "HSE06": 0.25, "PBEsol": 0.22}, "initial-state_part_in_r²SCAN_eV": 0.53, "final-state_part_in_r²SCAN_eV": -0.27}], "in_r²SCAN": {"bader_charge_without_and_with_the_hole_e": [-1.53, -0.89], "correction_for_the_hole's_images_already_included_eV": 2.1}}, {"line": "O 1s", "atom": "O11", "which_is": "surface O bonded to H and Si, and to Mg of the species", "atoms_like_it_with_itself": 1, "bond_lengths_ang": {"H": [0.96], "Si": [1.67], "species Mg": [2.11]}, "height_over_the_clean_face's_outermost_heavy_atom_ang": 0.0, "binding_energy_eV": {"r²SCAN": 539.8, "HSE06": 539.77, "PBEsol": 539.69}, "shifts": [{"from": "the substrate's own line", "eV": {"r²SCAN": 1.83, "HSE06": 1.82, "PBEsol": 1.75}, "initial-state_part_in_r²SCAN_eV": 1.33, "final-state_part_in_r²SCAN_eV": 0.5}], "in_r²SCAN": {"bader_charge_without_and_with_the_hole_e": [-1.46, null], "correction_for_the_hole's_images_already_included_eV": 2.08}}, {"line": "O 1s", "atom": "O12", "which_is": "surface O bonded to Si, and to Mg of the species", "atoms_like_it_with_itself": 1, "bond_lengths_ang": {"Si": [1.58], "species Mg": [1.92]}, "height_over_the_clean_face's_outermost_heavy_atom_ang": -0.3, "binding_energy_eV": {"r²SCAN": 535.77, "HSE06": 535.71, "PBEsol": 535.82}, "shifts": [{"from": "the substrate's own line", "eV": {"r²SCAN": -2.21, "HSE06": -2.24, "PBEsol": -2.12}, "initial-state_part_in_r²SCAN_eV": -1.87, "final-state_part_in_r²SCAN_eV": -0.34}], "in_r²SCAN": {"bader_charge_without_and_with_the_hole_e": [-1.59, -0.87], "correction_for_the_hole's_images_already_included_eV": 2.06}}], "agreement_of_the_functionals": {"shifts_whose_sign_they_agree_on": 13, "shifts_whose_sign_they_disagree_on": 0, "other_shifts_within_0.1_eV_of_zero_in_one_or_more": 1, "their_mean_span": "0.12 eV, or 7% of the shifts' mean size"}, "clean_face's_top_atoms'_binding_energies_in_r²SCAN_eV": ["O bonded to H and Si, 0.3 Å deep: 538.52", "O bonded to 2 Si, 1.3 Å deep: 538.13", "O bonded to 2 Si, 1.9 Å deep: 538.04", "O bonded to 2 Si, 2.9 Å deep: 537.98"], "structure": {"about": "In Å, with z along the outward normal. The atoms with lines are numbered, and the rest of the species and the slab's nearest atoms follow.", "cell_ang": [[12.857, 0.0, 0.0], [-2.052, 12.692, 0.0], [0.0, 0.0, 23.0]], "atoms": ["Mg1 0.00 0.00 0.00", "O2 0.51 -4.10 2.94", "C3 0.54 -3.24 1.79", "O4 -0.74 -3.76 3.58", "C5 0.36 -0.79 2.02", "C6 -0.46 -2.07 2.14", "C7 -1.78 -2.15 1.39", "C8 1.87 -2.57 1.68", "C9 1.73 -1.24 1.98", "O10 1.15 -1.66 -0.86", "O11 1.44 1.50 -0.36", "O12 -1.53 0.93 -0.68", "C -2.79 -1.09 1.82", "H 0.12 0.00 2.73", "H -1.57 -2.07 0.31", "H -2.20 -3.15 1.52", "H -2.41 -0.08 1.67", "H -3.04 -1.22 2.87", "H -3.71 -1.18 1.23", "H 0.21 -3.81 0.91", "H 2.81 -3.11 1.62", "H 2.58 -0.57 2.10", "O -0.68 -2.32 3.55", "H 2.24 1.45 0.18", "H 1.59 -2.00 0.00", "Si -2.11 0.54 -2.10", "Si 1.35 -2.52 -2.24", "Si 1.64 2.26 -1.83", "O -2.53 -3.18 -1.75", "O -1.36 -0.87 -2.49", "O 2.03 -1.51 -3.31", "O 1.83 1.10 -2.93", "O 0.29 3.07 -2.14", "O 2.91 3.23 -1.70", "O -1.71 1.66 -3.24", "O -0.08 -3.08 -2.74", "O 2.26 -3.85 -2.09", "O -3.70 0.23 -2.31", "H 5.19 -2.59 -0.27", "Si -1.56 -2.43 -2.80", "H -1.98 4.00 -0.04", "O -4.19 -4.83 -0.37", "Si 2.85 -0.12 -3.26", "O 5.16 -1.63 -0.32", "Si -0.90 3.06 -3.25", "H -3.80 -5.69 -0.17", "O 3.99 -0.11 -2.12"]}, "run_times": ["the ground state of a slab in VASP, in PBEsol and then r²SCAN and then HSE06, with its answer to a field (131 atoms): 2,395 s on 16 vCPUs (Intel Xeon).", "a core hole of a slab in VASP, in PBEsol and then r²SCAN and then HSE06, 12 runs (131 atoms): 748 to 1,272 s each on 16 vCPUs (AMD EPYC, Intel Xeon)."]}